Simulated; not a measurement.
{"formula": "HfN", "space_group": "P6_3/mmc", "property": "electric field gradients and quadrupole couplings", "method": {"name": "r²SCAN", "program": "dft", "known_error": "In our tests on 74 crystals, 83 quadrupole couplings of various elements lay typically 10% from the measured ones, and within 25% four times in five, though small ones can be far off."}, "notes": ["The gradients are for atoms at rest. Vzz is the tensor's principal value of largest size. A coupling is the size of eQVzz/h, for the isotope's tabulated quadrupole moment Q (Stone, IAEA, INDC(NDS)-0833, 2021). A site's number counts its element's sites in the structure's order.", "Spin–orbit coupling is left out, which can move the gradients at and beside Hf. In our tests it moved some heavy elements' by next to nothing, and Bi's in Bi₂Se₃ by over half."], "caution": "Some of these results are doubtful; see the notes after them.", "values": {"sites": {"Hf1": {"Vzz_1e21_V_per_m2": 1.29, "asymmetry": 0.0, "isotope": "177Hf", "quadrupole_coupling_size_MHz": 105, "highest_NQR_line_MHz": 22.5}, "Hf2": {"Vzz_1e21_V_per_m2": 5.96, "asymmetry": 0.0, "isotope": "177Hf", "quadrupole_coupling_size_MHz": 486, "highest_NQR_line_MHz": 104}, "N": {"Vzz_1e21_V_per_m2": -0.66, "asymmetry": 0.0, "Vzz_axis": "along c", "isotope": "14N", "quadrupole_coupling_size_MHz": 0.328, "highest_NQR_line_MHz": 0.246}}}, "structure": {"cell": {"a": 3.17, "c": 10.685}, "sites": [["Hf", "2a", 0, 0, 0], ["Hf", "2c", "1/3", "2/3", 0.25], ["N", "4f", "1/3", "2/3", 0.6179]], "relaxed_in": "r²SCAN", "starting_structure": "a calculated one from the Open Quantum Materials Database"}, "ground_state": {"method": "r²SCAN", "program": "dft", "energy_above_hull_meV_per_atom": 0, "magnetic_order": "none"}, "notes_on_the_results": {"notes": ["By Löwdin's projections, N's p orbital along the axis of Vzz holds 1.42 electrons, and the two across it 1.41 each on average. These counts move charge from anions to cations, so they compare only between sites with like neighbours, and to about 0.03 electron. In our tests an imbalance of under 0.2 electron followed the gradient poorly.", "At Hf1 and Hf2, a coarser mesh of k-points may change the gradient by up to a quarter, or by 0.04 × 10²¹ V/m² where it is small."]}, "run_times": {"this_property": ["r²SCAN single point with electric field gradients (8 atoms, 5,408 k-points): 13 s on 16 vCPUs (AMD EPYC).", "r²SCAN single point with electric field gradients (8 atoms, 2,400 k-points): 19 s on 4 vCPUs (AMD EPYC).", "r²SCAN single point (8 atoms, 1,280 k-points): 17 s on 4 vCPUs (AMD EPYC).", "Together these used 5.9 vCPU-minutes."]}}